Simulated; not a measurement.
{"formula": "Cr2Pd3Pt3", "space_group": "Pmmm", "property": "magnetic ground state among collinear orders", "method": {"name": "r²SCAN", "program": "dft", "known_error": "On metals of V to Ni other than oxides and halides in our tests, it told rightly whether a magnet has a net moment or is an antiferromagnet in 82 of 96, made strong magnets' net moments 14% too large on average, and gave moments to 13 of 22 that have no magnetic order. Its competing phases and elements may have used any of our builds. Put on one zero, their energies agreed within 0.13 meV per atom in nine of ten, but about one magnetic run in fifty ended in another state."}, "notes": ["The moments are spins alone, and a site's is that within a sphere whose radius is about 0.4 of its atom's shortest bond.", "The values with spin–orbit coupling rest on a further run, with no atom moved and the spins started along c. All the others leave it out.", "r²SCAN puts the magnetic metals Cr, Fe and Co too low in energy beside many of their compounds, so one that has been made can seem unstable, most of all where that element is among its competing phases.", "Plain r²SCAN's moments in the antiferromagnetic metals that we tested were about right where the measured ones are large, but 1 to 2 μB too high where those are about 2 μB or less. Plain r²SCAN also gives moments, small or large, to many metals that have no magnetic order."], "caution": "Some of these results are doubtful; see the notes after them.", "structure": {"cell": {"a": 3.901, "b": 3.89, "c": 7.808}, "sites": [["Cr", "2q", 0, 0, 0.2508], ["Pd", "1e", 0, 0.5, 0], ["Pd", "2t", 0.5, 0.5, 0.2486], ["Pt", "1b", 0.5, 0, 0], ["Pt", "1d", 0.5, 0, 0.5], ["Pt", "1g", 0, 0.5, 0.5]], "relaxed_in": "r²SCAN", "starting_structure": "a calculated one from the Alexandria database"}, "values": {"magnetic_order": "antiferromagnetic", "kind_of_order_is_decided_in_this_method": true, "net_moment_μB_per_formula_unit": 0.0, "site_moments_μB": {"Cr": [3.34, -3.34]}, "with_spin_orbit": {"sizes_of_spin_moments_μB": {"Cr": 3.33}}, "without_it_on_the_same_k_points": {"sizes_of_spin_moments_μB": {"Cr": 3.34}}, "list_of_orders": [{"order": "the ground state's order (spins opposed in all of the Cr–Cr pairs at 3.86 Å and all at 3.90 Å)", "energy_meV_per_magnetic_atom": -71}, {"order": "spins opposed in all of the Cr–Cr pairs at 3.86 Å and 4/5 at 3.90 Å", "energy_meV_per_magnetic_atom": -38}, {"order": "spins opposed in none of the Cr–Cr pairs at 3.86 Å and all at 3.90 Å", "energy_meV_per_magnetic_atom": -24}, {"order": "spins opposed in none of the Cr–Cr pairs at 3.86 Å and 1/5 at 3.90 Å", "energy_meV_per_magnetic_atom": -15.4}, {"order": "parallel spins", "energy_meV_per_magnetic_atom": 0}]}, "ground_state": {"method": "r²SCAN", "program": "dft", "energy_above_hull_meV_per_atom": 25}, "notes_on_the_results": {"notes": ["By their coarse meshes of k-points, the list's energies can be several meV off.", "The crystal lies 25 meV per atom above another structure of this formula, one from our own calculations in space group P4/mmm.", "Spins are opposed in all of the Cr–Cr pairs at 3.89 Å and in all at 3.92 Å. The spins form alternating (112) layers, 2.3 Å apart.", "This is the lowest state found from 16 collinear starts. The list's distances and energies, per Cr, are from rougher runs with fewer k-points, on the structure relaxed from parallel spins. With the two compared states relaxed and with the full k-points, this state lies 73 meV per Cr below parallel spins. The list leaves out further states, from −1.8 up."]}}